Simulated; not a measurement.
{"formula": "SrNb2O4", "space_group": "Pbcm", "property": "point defect", "of": {"defect": "Sr vacancy"}, "method": {"name": "r²SCAN supercell at one k-point, searched from several starting structures in PBEsol, corrected for its size, and set against HSE06's band edges", "program": "VASP 6.6.1, with our DFT code for the band edges and the permittivity, and pydefect 0.10.1 for the correction", "known_error": "This sort of defect wasn't checked systematically, but donors' levels deeper than 0.1 eV were 0.4 eV from measured ones on average, and anion vacancies' 0.6 eV; formation energies were 0.5 eV off for Schottky and Frenkel pairs, nearly all in halides, and a like calculation of neutral oxygen vacancies was 0.8 eV off."}, "notes": ["Charges from +2 to −2 were calculated, in a supercell of 112 atoms whose images lie 11.8 Å apart. There, at one mean-value k-point, away from Γ, VASP relaxed eleven defect structures with PBEsol, and then, with r²SCAN, the best at each charge that the defect held. A relaxation stops, often at its first step in the second functional, once it is predicted to gain under 4 meV more in the first or 8 meV in the second, and that gain is counted. One that runs out of steps may have up to 50 meV left. The size correction (after Kumagai and Oba) uses a static permittivity of 8.0 to 14.1 by axis.", "Two or more of the vacancy's holes can bond the anions around it in many ways, and the search began from few of those. In our tests on cations' vacancies a wider one lowered some states by over 1 eV, and changed the stable charges of 25 of 38, mostly by adding a positive one low in the gap. So at the charges that hold that many holes the energy may be too high, and a stable charge or a level may be missing or wrong. Whether a charge more positive than −1 is stable isn't known, since that turns on an energy that this method can't give.", "The remaining notes are on the crystal's structure and ground state.", "The gap in r²SCAN is typically 20 to 30% too narrow, by our tests."], "caution": "Some of these results are doubtful; see the notes after them.", "structure": {"cell": {"a": 5.092, "b": 12.537, "c": 5.879}, "sites": [["Sr", "4d", 0.1987, 0.0036, 0.25], ["Nb", "4c", 0.3454, 0.25, 0], ["Nb", "4d", 0.1572, 0.7472, 0.25], ["O", "4d", 0.4876, 0.6461, 0.25], ["O", "4d", 0.4886, 0.8507, 0.25], ["O", "8e", 0.0093, 0.1445, 0.5044]], "relaxed_in": "r²SCAN", "starting_structure": "a calculated one from the Materials Project"}, "values": {"host_band_gap_eV": 1.89, "stable_charges": [-1, -2], "further_charges_may_be_stable": true, "transition_levels": [{"charges": "-1/-2", "above_valence_band_eV": null, "below_conduction_band_eV": null}], "formation_energy_with_fermi_level_at_valence_band_top_eV": {"-1": null, "-2": 1.17}, "formation_energy_with_fermi_level_in_mid_gap_eV": -0.72, "growth_for_these_energies": {"favours_the_defect": "most", "chemical_potentials_from_elements_at_0_K_eV": {"Sr": -3.1}, "in_equilibrium_with": ["solid SrNb₈O₁₄ from the Materials Project", "solid SrNb₂O₆ from the Materials Project"]}, "opposite_growth": {"chemical_potentials_from_elements_at_0_K_eV": {"Sr": -1.27}, "in_equilibrium_with": ["elemental Nb", "solid Sr₆Nb₂O₁₁ from Alexandria"], "adds_to_formation_energy_eV": 1.84}}, "ground_state": {"method": "r²SCAN", "program": "our DFT code", "energy_above_hull_meV_per_atom": 0, "magnetic_order": "none"}, "notes_on_the_results": {"notes": ["Aligned by the mean electrostatic potential, HSE06's valence-band top lies 0.28 eV below r²SCAN's, and its conduction-band bottom 0.30 eV above r²SCAN's, whose gap is 1.31 eV with the supercell's settings. Unless it is said below, a deep level stays put while those edges move, so its depth changes by that edge's shift.", "The level (−1/−2) isn't settled: at a charge of −1, its hole might trap itself in so polar a crystal, and no distortion that would trap it was calculated. It isn't known whether the defect can turn positive.", "At a charge of −2, its 6 nearest O (at first 2.40 to 2.58 Å away) move about 0.05 Å outwards.", "These further numbers aren't settled. With a calculated band mass of 0.63 free-electron masses, a hydrogen-like model would bind the hole at a charge of −1 by roughly 0.27 eV, though it doesn't hold for so tight an orbit.", "These numbers aren't settled, and are only for information. With the Fermi level at the valence-band top, the formation energy came out at 0.85 eV or less at a charge of 0 and 0.92 eV or less at −1. A bound isn't a run's energy, but that of the next charge with a weakly bound carrier added.", "O₂ is taken as no richer than at 1000 K and 1 bar, and all else is at 0 K. With the Fermi level less than 1.31 eV below the conduction-band bottom its energy is below zero, so it would form until it had pushed the Fermi level back."]}, "run_times": {"this_property": ["Our DFT code, r²SCAN single point (28 atoms, 24 k-points): 16 s on 4 vCPUs (Intel Xeon 6975P-C).", "Our DFT code, HSE06 single point with band energies (28 atoms, 64 k-points, bands at 3 k-points): 2.8 min on 32 vCPUs (AMD EPYC).", "Our DFT code, r²SCAN single point with band energies (28 atoms, 64 k-points, bands at 4 k-points): 27 s on 4 vCPUs (AMD EPYC).", "Our DFT code, r²SCAN DFPT Γ-point phonons, permittivity and Born charges with their ground state (28 atoms, 48 k-points, further k-points of its own for the field's response): 2.4 min on 16 vCPUs (AMD EPYC).", "pydefect, finite-size charge corrections, 9 runs: 2 to 4 s each on 4 vCPUs, summing to 20 s.", "Its runs, timed or not, include those on the perfect crystal, and any on an element, but not those behind its hull of competing phases."]}}